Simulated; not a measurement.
{"property": "adsorption energy", "adsorbate": "pyridine", "adsorbate_name": "pyridine", "adsorbate_formula": "C5H5N", "surface": "bare Ir(111)", "series": ["Adsorption of aromatic rings on bare Ir(111), changing the ring", "Adsorption of pyridine on the close-packed faces of bare metals, changing the metal"], "definition": "The energy of the slab with one adsorbate, less those of the relaxed clean slab and the free adsorbate, so that a negative one means binding. It has no zero-point, thermal or spin–orbit term.", "method": "Plane-wave PAW DFT, with a dipole correction and Gaussian smearing of 0.2 eV, extrapolated to none. r²SCAN+rVV10 relaxed the slabs at a cutoff of 570 eV with a shifted 2×2 mesh, and their energies are single points with a shifted 3×3 mesh. rev-vdW-DF2 and vdW-DF2 each relaxed the lowest structure and its references again, with no search of its own (so a looser form may be lower in it) and with the slab scaled to its own lattice, at 510 eV (570 for vdW-DF2). The free adsorbate is in a box, at Γ with 0.01 eV of smearing, relaxed from a conformer that the learned potential OrbMol chose. The DFT code's cutoffs are the middle of a smooth edge, and its single points have its search for lower electronic states. The slab's runs have no spin.", "slab": "The slab was cut from the bulk crystal, with 4 atomic layers. The lowest 2 are held at the bulk's places. Its cell has 64 Ir, and one adsorbate on one side, which is 0.98 per nm².", "search": "The learned potential PET-MAD with D3 and another learned potential proposed poses from 240 starts and 64 further moves. DFT took a few steps in 10 trials, and went on to relax 3. The search was for the whole molecule, and didn't look for its reactions, whose products may lie much lower. Starts were put in contact, so a barrier may lie between the gas and a structure here.", "known_errors": "Against 16 measured energies of NH₃ and small organic molecules on Cu, Ag, Au and Pt, r²SCAN+rVV10 failed our check. It missed them by 0.22 eV on average (31% of their mean), always binding too strongly, and changes between like cases by 0.22 eV (42%). The other methods' errors in the energies were 11% in rev-vdW-DF2, 34% in vdW-DF2 and 55% in RPBE (4 cases). Against the RPA on its own structures, on Cu, Ru, Mo and TiN, r²SCAN+rVV10 bound molecules more strongly by 0.42 eV on average (44%, in 38 cases), and atoms and radicals by 0.45 eV (12%, in 17). rev-vdW-DF2 did so by 21% and 13%. In 70 random cases, two searches that were at least as thorough as this one differed by over 0.05 eV in five (by up to 1.2 eV, or about 50%), and in a sixth only one of them found a minimum with the molecule whole. So a lower structure is missed in a few per cent or more. In 25 cases, 1.3 to 2 times the area moved the energy by 0.02 eV on average (1%), and 0.19 at most. On ten metallic faces two more held layers moved CO's and O's energies by 0.06 eV on average (2%), and by 0.13 at most. ", "adsorption_energy_eV": {"r²SCAN+rVV10": -2.22, "rev-vdW-DF2": -1.88}, "in_r²SCAN+rVV10": {"geometry": {"about": "A bond here is a distance within 0.4 Å of the sum of two covalent radii, or 0.3 Å with H.", "binding": "5 of its C are each bonded to 1 Ir of the surface; its N is bonded to 1 Ir of the surface.", "bonds_to_the_surface": {"adsorbate C (which had bonds to 2 C and 1 H) to surface Ir": {"ang": [2.17, 2.18, 2.19], "bond_index_ICOBI": [0.55, 0.4, 0.4]}, "adsorbate N (which had bonds to 2 C) to surface Ir": {"ang": [2.14], "bond_index_ICOBI": [0.45]}, "adsorbate C (which had bonds to 1 C, 1 H and 1 N) to surface Ir": {"ang": [2.2, 2.2], "bond_index_ICOBI": [0.37, 0.37]}}, "height_of_its_lowest_N_over_the_outermost_Ir_ang": 2.07, "its_most_changed_bonds_free_and_adsorbed_ang": {"C–C": [[1.388, 1.475], [1.388, 1.475], [1.389, 1.429], [1.389, 1.428]], "C–N": [[1.334, 1.399], [1.334, 1.398]]}, "largest_move_in_the_slab_but_for_H_ang": {"Ir": 0.14}, "shortest_distance_to_its_periodic_images_ang": 6.59}, "parts_of_the_energy_eV": {"straining_the_slab": 0.43, "straining_the_adsorbate": 1.49, "joining_the_two_in_those_shapes": -4.14}, "rVV10's_term_within_the_whole_eV": -0.74, "bader_charges_e": {"net_on_the_adsorbate's_atoms": -0.29, "at_its_closest_bonds_before_and_after": {"adsorbate C (which had bonds to 2 C and 1 H)": [-0.01, -0.05], "adsorbate N (which had bonds to 2 C)": [-1.24, -1.04], "adsorbate C (which had bonds to 1 C, 1 H and 1 N)": [0.58, 0.34], "surface Ir": [-0.07, 0.05]}}, "dipole_of_the_free_adsorbate_debye": 2.27, "work_function_clean_and_covered_eV": [5.63, 4.62], "d_band_centre_of_the_clean_site_from_the_fermi_level_eV": {"Ir": -2.32}, "other_relaxed_structures": [{"binding": "Its N is bonded to 1 Ir of the surface.", "closest_bonds": ["adsorbate N (which had bonds to 2 C) to surface Ir, 2.11 Å"], "energy_from_the_same_zero_eV": -1.61}, {"binding": "It is split into C5H4N (bonded to the surface's Ir) and H (bonded to the surface's Ir). Within the adsorbate 1 C–H bond opened.", "energy_from_the_same_zero_eV": -2.16}], "structure": {"about": "In Å, from the slab's nearest atom, with z along the outward normal.", "cell_ang": [[10.844, 0.0, 0.0], [-5.422, 9.391, 0.0], [0.0, 0.0, 28.0]], "adsorbate": ["C 0.00 3.85 2.02", "C -1.22 3.02 2.06", "C -1.17 1.59 2.02", "N 0.00 0.83 1.98", "C 1.17 1.59 2.03", "C 1.22 3.02 2.06", "H 0.00 4.71 2.69", "H -2.13 3.48 2.44", "H -2.05 1.03 2.33", "H 2.05 1.03 2.33", "H 2.13 3.48 2.43"], "nearest_atoms_of_the_slab": ["Ir 0.00 0.00 0.00", "Ir 0.01 4.69 0.01", "Ir -1.45 2.37 -0.02", "Ir 1.45 2.36 -0.02", "Ir -2.75 -0.03 -0.13", "Ir 2.76 -0.03 -0.14", "Ir 2.75 4.73 -0.14", "Ir -2.75 4.73 -0.14", "Ir 4.10 2.35 -0.13", "Ir -4.10 2.35 -0.14", "Ir -1.34 7.04 -0.12", "Ir 1.35 7.04 -0.12"]}}, "as_the_other_functionals_relaxed_it": {"rev-vdW-DF2": {"lattice_longer_by_percent": 0.6, "bond_from_its_C_to_Ir_ang": 2.19}, "vdW-DF2": {"lattice_longer_by_percent": 4.0, "bond_from_its_C_to_Ir_ang": 2.28}}, "orbital_levels_from_the_vacuum_eV": {"about": "An empty level within 1.2 eV of the vacuum is left out.", "r²SCAN+rVV10": {"free_adsorbate": {"highest_filled": -6.22, "lowest_empty": -1.66}}}, "runs_below": "They are those on the slab with its adsorbate, and any that ran out of memory. The references' had like inputs, and are left out with their warnings. The first steps were stopped after six on purpose, which the DFT code can call a failure.", "run_times": ["relaxations with a learned potential, and not DFT (75 atoms): 21 s on one shared H100.", "search for poses with the learned potential PET-MAD-S 1.6.0 and D3 (75 atoms): 1,339 s on 16 vCPUs (AMD EPYC).", "r²SCAN+rVV10 first steps from several poses in the DFT code, 3 runs (75 atoms): 419 to 779 s each on 8 vCPUs (AMD EPYC).", "r²SCAN+rVV10 relaxation, 2 runs (75 atoms): 93 to 542 s each on 8 vCPUs (AMD EPYC).", "r²SCAN+rVV10 single point, 3 runs (75 atoms): 344 to 703 s each on 8 vCPUs (AMD EPYC).", "rev-vdW-DF2 relaxation (75 atoms): 145 s on 8 vCPUs (AMD EPYC).", "rev-vdW-DF2 single point (75 atoms): 141 s on 8 vCPUs (AMD EPYC).", "vdW-DF2 relaxation (75 atoms): 320 s on 8 vCPUs (AMD EPYC).", "vdW-DF2 single point (75 atoms): 133 s on 8 vCPUs (AMD EPYC)."]}